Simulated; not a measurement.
{"series": "HCOOH* + Cl* → HCOO* + HCl* on Rh(111)", "what_changes": "the layer that covers the face", "about": "These values are gathered from the members' own records, and the series may have further members that aren't given here. A pair of members is compared in the methods that have both. The methods disagree on it if two put it in opposite orders, each by more than any stated margin, and it's otherwise too close to tell if one is within that margin. Signs are counted likewise. A percentage is null where the mean size is within the margin. Agreement between methods doesn't show that they're right.", "quantities": [{"quantity": "the top above the reactants, in eV", "methods_and_checks": ["Plane-wave PAW DFT. rev-vdW-DF2 made the structures and vibrations, from starts that learned potentials proposed, and r²SCAN+rVV10, optB88-vdW and RPBE are single points on those structures. optB88-vdW is close kin to rev-vdW-DF2, so their agreement shows little. RPBE has no dispersion, so it binds large fragments too weakly, to the slab and to each other. A star marks what is adsorbed. Energies are electronic, with no zero-point energy unless they say so. PET-MAD ran with D3 dispersion. A covered cell keeps its whole layer, and no barrier to getting through that is counted. Against 15 barriers of small molecules on Ru, Rh, Ir and NiAl, derived from measurements (three are those of functionals that match molecular beams, one of them RPBE), the mean absolute error was 0.41 eV (46% of the mean size) in rev-vdW-DF2, 0.50 (55%) in r²SCAN+rVV10, 0.35 (39%) in optB88-vdW and 0.16 (18%) in RPBE. On average rev-vdW-DF2 put the 7 from the gas 0.56 eV (77%) too low, the 5 splittings on the surface 0.29 eV (31%) too low and the 3 recombinations 0.28 eV (22%) too high. In rev-vdW-DF2, 29 differences between them of over 0.2 eV (0.87 on average) were 58% off, and 86% had the right sign. So rev-vdW-DF2 missed our pass mark (0.2 eV and 25%, with differences under 50% off and 85% right in sign). RPBE met it. Trends between faces are barely tested. No measured case had a halogen, a precursor or a large ligand, or was on Mo or a silicide. That check is of clean faces. Among spectators only two values were checked, water's binding among O on Ru and CO's barrier to burning among O on Rh (with 0.44 of a layer, against the measured 0.5), and the mean absolute error was 0.18 eV (20% of the mean size) in rev-vdW-DF2, 0.33 (37%) in r²SCAN+rVV10, 0.18 (21%) in optB88-vdW and 0.27 (30%) in RPBE. These are too few for a pass."], "members": [{"member": "none", "rev-vdW-DF2": 0.95, "r²SCAN+rVV10": 1.01, "optB88-vdW": 0.84, "RPBE": 0.81}, {"member": "Cl*, 6 in the cell, or 6.0 a nm²", "note": "Its own record lists doubts.", "rev-vdW-DF2": 0.87, "r²SCAN+rVV10": 0.92, "optB88-vdW": 0.81, "RPBE": 1.03}], "agreement": {"margin": 0.05, "all methods but RPBE": {"on_each_member's_sign": {"agree": 2, "disagree": 0}, "on_each_pair's_order": {"agree": 0, "disagree": 0, "too_close_to_tell": 1}}, "all methods": {"on_each_member's_sign": {"agree": 2, "disagree": 0}, "on_each_pair's_order": {"agree": 0, "disagree": 1}}, "r²SCAN+rVV10 against rev-vdW-DF2": {"on_each_member's_sign": {"agree": 2, "disagree": 0}, "on_each_pair's_order": {"agree": 1, "disagree": 0}, "mean_difference": 0.055, "mean_absolute_difference_as_percent_of_the_mean_size": 6.0, "mean_absolute_difference_in_changes_between_members_as_percent_of_their_mean_size": 12.5}, "optB88-vdW against rev-vdW-DF2": {"on_each_member's_sign": {"agree": 2, "disagree": 0}, "on_each_pair's_order": {"agree": 0, "disagree": 0, "too_close_to_tell": 1}, "mean_difference": -0.085, "mean_absolute_difference_as_percent_of_the_mean_size": 9.3, "mean_absolute_difference_in_changes_between_members_as_percent_of_their_mean_size": 62.5}, "RPBE against rev-vdW-DF2": {"on_each_member's_sign": {"agree": 2, "disagree": 0}, "on_each_pair's_order": {"agree": 0, "disagree": 1}, "mean_difference": 0.01, "mean_absolute_difference_as_percent_of_the_mean_size": 16.5, "mean_absolute_difference_in_changes_between_members_as_percent_of_their_mean_size": 375.0}}}]}